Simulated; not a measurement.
{"formula": "ScSnF5", "space_group": "C2/c", "property": "Bader charges", "method": {"name": "r²SCAN, with Bader's analysis of the density", "program": "our DFT code", "known_error": "In our tests on over 100 crystals, our DFT code's and VASP's mean charges of an element differed by 0.01 e in the median, and by about 0.3 e at most, in perchlorates, where our DFT code's match a calculation with all the electrons."}, "notes": ["A Bader charge is not an oxidation state: in a salt it's usually smaller, and in an alloy it also counts how the atoms share the space.", "Our own script averages the atoms' charges, and gives any maximum of the density on a bond between two like atoms of a non-metal or metalloid to those atoms.", "The values leave out spin–orbit coupling.", "The remaining notes are on the crystal's structure and ground state.", "The gap of a halide in r²SCAN is typically 25 to 35% too narrow, by our tests."], "caution": "The crystal's structure or ground state is in some doubt; see the notes after the results.", "structure": {"cell": {"a": 8.151, "b": 7.358, "c": 7.788, "beta": 105.13}, "sites": [["Sc", "4a", 0, 0, 0], ["Sn", "4e", 0, 0.5266, 0.25], ["F", "4e", 0, 0.0774, 0.25], ["F", "8f", 0.0662, 0.2558, 0.6008], ["F", "8f", 0.2442, 0.0683, 0.0531]], "relaxed_in": "r²SCAN", "starting_structure": "a calculated one from the Alexandria database"}, "values": {"mean_charges_e": {"Sc": 2.27, "Sn": 1.65, "F": -0.78}, "mean_basin_volumes_Å3": {"Sc": 8.2, "Sn": 23.7, "F": 16.2}}, "ground_state": {"method": "r²SCAN", "program": "our DFT code", "energy_above_hull_meV_per_atom": 34, "magnetic_order": "none"}, "notes_on_the_results": {"notes": ["The remaining notes are on the crystal's structure and ground state.", "The crystal's relaxation moved far from the starting structure."]}, "run_times": {"this_property": ["Our DFT code, r²SCAN single point with Bader charges (14 atoms, 192 k-points): 7 s on 16 vCPUs (AMD EPYC)."]}}